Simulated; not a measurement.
{"formula": "Cs2PaUO6", "space_group": "Fm-3m", "property": "magnetic ground state among collinear orders", "method": {"name": "r²SCAN", "program": "dft", "known_error": "On compounds of Ce, Yb and the actinides in our tests, it told rightly whether a magnet has a net moment or is an antiferromagnet in 29 of 41, and gave moments to 30 of 43 that have no magnetic order. Its competing phases and elements may have used any of our builds. Put on one zero, their energies agreed within 0.13 meV per atom in nine of ten, but about one magnetic run in fifty ended in another state."}, "notes": ["The moments are spins alone, and a site's is that within a sphere whose radius is about 0.4 of its atom's shortest bond.", "The values with spin–orbit coupling rest on a further run, with no atom moved and the spins started along c. All the others leave it out. A small change in an actinide's spin doesn't show that the coupling matters little.", "Few compounds of Pa have been made, so a missing competing phase is likelier than usual.", "A partly filled 5f shell has several states in r²SCAN, and a calculation can end in one that is up to 0.1 eV per atom above the lowest, with another gap and another ranking of the magnetic orders.", "The moments on uranium are the spins alone, without the orbital moment, which opposes the spin and is usually as large or larger. The real moments on uranium, and their order, may be quite different, or they may vanish.", "r²SCAN puts the filled 5f levels of uranium too high and the empty ones too low, so the real gap may be much wider than r²SCAN's, as it was by 1.5 to 2 eV in our tests of three dioxides.", "With spin–orbit coupling a gap in r²SCAN is usually too narrow, so it needn't be nearer the real one than the gap without."], "caution": "Some of these results are doubtful; see the notes after them.", "values": {"magnetic_order": "ferromagnetic", "kind_of_order_is_decided_in_this_method": false, "net_moment_μB_per_formula_unit": 1.0, "magnetisation_T": 0.068, "site_moments_μB": {"U": 0.93}, "with_spin_orbit": {"sizes_of_spin_moments_μB": {"U": 0.86}, "net_spin_moment_μB_per_formula_unit": 0.94}, "without_it_on_the_same_k_points": {"sizes_of_spin_moments_μB": {"U": 0.93}, "net_spin_moment_μB_per_formula_unit": 1.0}, "list_of_orders": [{"order": "spins opposed in half of the U–U pairs at 6.23 Å", "energy_meV_per_magnetic_atom": -0.2}, {"order": "parallel spins", "energy_meV_per_magnetic_atom": 0}, {"order": "spins opposed in 2/3 of the U–U pairs at 6.23 Å", "energy_meV_per_magnetic_atom": 0.0}, {"order": "no moments", "energy_meV_per_magnetic_atom": 644}]}, "structure": {"cell": {"a": 8.815}, "sites": [["Cs", "8c", 0.25, 0.25, 0.25], ["Pa", "4a", 0, 0, 0], ["U", "4b", 0.5, 0.5, 0.5], ["O", "24e", 0.2512, 0, 0]], "relaxed_in": "r²SCAN", "starting_structure": "a calculated one from the Alexandria database"}, "ground_state": {"method": "r²SCAN", "program": "dft", "energy_above_hull_meV_per_atom": 3}, "notes_on_the_results": {"notes": ["By their coarse meshes of k-points, the list's energies can be several meV off.", "The lowest orders that were compared lie within 1 meV per magnetic atom of each other, so in this method the crystal would order only below about 10 K, if at all, unless other pairs of spins couple more strongly.", "The magnetic order is undecided, since the lowest states are too close to rank with confidence. One of them has opposed spins and no net moment, and the values are for another.", "No state is clearly lower than this one, of those found from four collinear starts. The list's distances and energies, per U, are from rougher runs with fewer k-points, on the structure relaxed from parallel spins. With the full k-points, and relaxed only where that promised a gain, the best other state lies 0.2 meV per U lower. That is so slight that parallel spins are shown by convention. The gap depends on the order: in r²SCAN and on the same k-points, another state, with opposed spins and no net moment, has a gap that is 0.11 eV wider. In the list, the state at +644 is a metal."]}}